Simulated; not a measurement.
{"series": "The resistivity of C paired with a vacancy or a displaced atom in conductors for wiring", "what_changes": "the conductor, and the pair", "about": "These values are gathered from the members' own records, and the series may have further members that aren't given here. A pair of members is compared in the methods that have both. The methods disagree on it if two put it in opposite orders, each by more than any stated margin, and it's otherwise too close to tell if one is within that margin. Signs are counted likewise. A percentage is null where the mean size is within the margin. Agreement between methods doesn't show that they're right.", "quantities": [{"quantity": "the added resistivity in the dilute limit, in µΩ·cm per at.%, as a mean over directions", "methods_and_checks": ["The cold residual resistivity of a lone relaxed defect, by plane-wave PAW DFT, with no spin–orbit coupling. This method passed its lab check on elemental metals. The main method differed from the measured residual resistivities of 67 solutes and vacancies, in 12 elemental metals, by 30% on average, where our limit for passing is 35%. The 6 vacancies were off by a factor of 1.6 on average (5 too high), and the 12 solutes in cobalt by a factor of 1.6 on average (11 too low). The worst was a magnetic solute, too low by a factor of 4.9 in r²SCAN, but within a quarter in three other functionals. The main method differed from 6 less certain values, among them Ru's only two, by a factor of 2.3 on average. We found no measurement for Rh, Ir or a compound."], "members": [{"member": "CuAl2: C in a hole 2.9 Å from a vacancy on the Al site", "r²SCAN": 14.8, "PBEsol": 13.6, "RPBE": 13.2, "LAK": 15.3}, {"member": "Ta: C in a hole 3.9 Å from a vacancy on the Ta site", "r²SCAN": 10.6, "PBEsol": 9.86, "RPBE": 10.4, "LAK": 12.0}, {"member": "TiSi2: C bound to a vacancy on the Si site", "r²SCAN": 23.7, "PBEsol": 23.0, "RPBE": 23.3, "LAK": 23.4}, {"member": "Al3Zr: C in a hole 2.0 Å from a vacancy on the Al site 4e", "r²SCAN": 23.9, "PBEsol": 22.5, "RPBE": 23.4, "LAK": 24.7}, {"member": "Nb: C in a hole 3.9 Å from a vacancy on the Nb site", "note": "A host atom has moved 0.67 Å from its site, so the method is less reliable for it.", "r²SCAN": 10.1, "PBEsol": 9.65, "RPBE": 10.0, "LAK": 11.0}, {"member": "NbSi2: C bound to a vacancy on the Si site", "r²SCAN": 44.4, "PBEsol": 43.2, "RPBE": 43.7, "LAK": 44.5}, {"member": "Ni2Al3: C at a vacancy of Ni, near Ni on the Al site 2d", "note": "Another form lies within 0.04 eV, and may be the real one.", "r²SCAN": 29.9, "PBEsol": 27.1, "RPBE": 27.8, "LAK": 30.9}, {"member": "Ni3Al: C in a hole 3.0 Å from a vacancy on the Al site"}, {"member": "NiSi2: C at a vacancy of Ni, near Ni on the Si site", "note": "By our own energies silicon separates from this compound before it reaches its exact composition. Even beside silicon, Ni would occupy more than 2% of the Si sites at 400 °C in r²SCAN and RPBE, though not in PBEsol, so the real crystal may never be dilute in its defects. Its r²SCAN energy of formation is about 0.3 eV lower than in the small cell, and so may not have converged. Even the large cell's outer half moves by 0.03 Å (rms), where under 0.01 is usual, so the defect's resistivity and energy may depend on the cell.", "r²SCAN": 44.0, "PBEsol": 39.2, "RPBE": 36.2, "LAK": 46.1}, {"member": "Ru2Al3: C at a vacancy of Al, near Al on the Ru site", "r²SCAN": 47.6, "PBEsol": 46.4, "RPBE": 47.7, "LAK": 49.3}, {"member": "TiSi2 (C49): C in a hole 2.1 Å from a vacancy on the Si site 4c (number 2)", "r²SCAN": 62.9, "PBEsol": 58.5, "RPBE": 63.5, "LAK": 65.9}, {"member": "TiSi2 (C49): C in a hole 2.8 Å from a vacancy on the Ti site", "r²SCAN": 89.4, "PBEsol": 85.2, "RPBE": 89.6, "LAK": 90.2}, {"member": "Ag: C in a hole 3.5 Å from a vacancy on the Ag site", "r²SCAN": 11.3, "PBEsol": 11.0, "RPBE": 11.5, "LAK": 11.7}, {"member": "Al2Sc: C in a hole 3.8 Å from a vacancy on the Sc site", "r²SCAN": 39.2, "PBEsol": 40.3, "RPBE": 39.6, "LAK": 38.8}, {"member": "AuAl2: C at a vacancy of Au, near Au on the Al site", "note": "A host atom has moved 1.75 Å from its site, so the method is less reliable for it. Spin–orbit coupling, which these values lack, raises the small cell's by 20%.", "r²SCAN": 16.2, "PBEsol": 15.6, "RPBE": 15.6, "LAK": 16.3}, {"member": "AuAl: C at a vacancy of Au, near Au on the Al site 2e (number 1)", "note": "Even the large cell's outer half moves by 0.04 Å (rms), where under 0.01 is usual, so the defect's resistivity and energy may depend on the cell.", "r²SCAN": 35.7, "PBEsol": 33.8, "RPBE": 33.0, "LAK": 35.5}, {"member": "AuAl: C at a vacancy of Au, near Au on the Al site 2e (number 2)", "note": "A host atom has moved 2.61 Å from its site, so the method is less reliable for it. Even the large cell's outer half moves by 0.05 Å (rms), where under 0.01 is usual, so the defect's resistivity and energy may depend on the cell. In r²SCAN the pair is hardly bound, if at all, as its energy is +0.13 eV against two separate defects, C bound to a vacancy on the Au site 2e (number 1) and Au on the Al site 2e (number 2).", "r²SCAN": 44.0, "PBEsol": 41.8, "RPBE": 41.2, "LAK": 44.2}, {"member": "CaSi: C in a hole 3.3 Å from a vacancy on the Ca site", "note": "In r²SCAN the pair is hardly bound, if at all, as its energy is +0.09 eV against two separate defects, C between the sites and a vacancy on the Ca site.", "r²SCAN": 79.9, "PBEsol": 67.3, "RPBE": 69.7, "LAK": 94.5}, {"member": "Cu2Al3: C at a vacancy of Cu, near Cu on the Al site 1a", "note": "Even the large cell's outer half moves by 0.04 Å (rms), where under 0.01 is usual, so the defect's resistivity and energy may depend on the cell. In r²SCAN the pair is hardly bound, if at all, as its energy is +0.06 eV against two separate defects, C bound to a vacancy on the Cu site and Cu on the Al site 1a.", "r²SCAN": 37.0, "PBEsol": 34.5, "RPBE": 30.6, "LAK": 36.9}, {"member": "Cu2Al3: C at a vacancy of Cu, near Cu on the Al site 2d", "note": "Even the large cell's outer half moves by 0.04 Å (rms), where under 0.01 is usual, so the defect's resistivity and energy may depend on the cell.", "r²SCAN": 38.6, "PBEsol": 36.0, "RPBE": 31.9, "LAK": 38.8}, {"member": "Cu3Al: C at a vacancy of Cu, near Cu on the Al site", "note": "In r²SCAN the pair is hardly bound, if at all, as its energy is +0.00 eV against two separate defects, C bound to a vacancy on the Cu site 2b and Cu on the Al site. Another form lies within 0.04 eV, and may be the real one.", "r²SCAN": 13.1, "PBEsol": 12.8, "RPBE": 12.3, "LAK": 13.3}, {"member": "Hf2Si: C on one of Si's sites, near Si on the Hf site", "r²SCAN": 45.8, "PBEsol": 40.5, "RPBE": 43.2, "LAK": 42.8}, {"member": "HfAl: C at a vacancy of Al, near Al on the Hf site", "note": "In r²SCAN the pair is hardly bound, if at all, as its energy is +0.03 eV against two separate defects, C between the sites and a vacancy on the Hf site. Another form lies within 0.04 eV, and may be the real one.", "r²SCAN": 56.4, "PBEsol": 58.6, "RPBE": 57.5, "LAK": 53.9}, {"member": "HfAl: C in a hole 2.1 Å from a vacancy on the Al site", "r²SCAN": 31.7, "PBEsol": 32.6, "RPBE": 32.5, "LAK": 30.8}, {"member": "LiAl: C in a hole 3.4 Å from a vacancy on the Li site", "note": "Even the large cell's outer half moves by 0.03 Å (rms), where under 0.01 is usual, so the defect's resistivity and energy may depend on the cell. In r²SCAN the pair is hardly bound, if at all, as its energy is +0.11 eV against two separate defects, C between the sites and a vacancy on the Li site.", "r²SCAN": 190.0, "PBEsol": 113.0, "RPBE": 116.0, "LAK": 301.0}, {"member": "LiAl: C near the Al site, with its atom gone and one or more others displaced", "note": "Its r²SCAN energy of formation is about 0.4 eV lower than in the small cell, and so may not have converged. Even the large cell's outer half moves by 0.04 Å (rms), where under 0.01 is usual, so the defect's resistivity and energy may depend on the cell. In LAK the program warns that the defect's disturbance fills the supercell.", "r²SCAN": 305.0, "PBEsol": 172.0, "RPBE": 176.0, "LAK": 494.0}, {"member": "Pd2Al3: C at a vacancy of Pd, near Pd on the Al site 2d", "note": "A host atom has moved 1.99 Å from its site, so the method is less reliable for it.", "r²SCAN": 42.7, "PBEsol": 40.5, "RPBE": 39.9, "LAK": 43.9}, {"member": "Pd2Al3: C near the Al site 1a, with its atom gone and one or more others displaced", "note": "A host atom has moved 1.72 Å from its site, so the method is less reliable for it.", "r²SCAN": 40.8, "PBEsol": 38.8, "RPBE": 38.3, "LAK": 41.8}, {"member": "PdSi: C near the Si site, with its atom gone and one or more others displaced", "note": "A host atom has moved 2.45 Å from its site, so the method is less reliable for it.", "r²SCAN": 45.5, "PBEsol": 45.1, "RPBE": 47.5, "LAK": 47.0}, {"member": "Pt2Al3: C at a vacancy of Pt, near Pt on the Al site 2d", "note": "A host atom has moved 1.86 Å from its site, so the method is less reliable for it.", "r²SCAN": 58.5, "PBEsol": 57.2, "RPBE": 57.4, "LAK": 58.9}, {"member": "PtAl2: C near the Al site, with its atom gone and one or more others displaced", "note": "A host atom has moved 1.56 Å from its site, so the method is less reliable for it.", "r²SCAN": 14.8, "PBEsol": 14.7, "RPBE": 14.8, "LAK": 14.9}, {"member": "Ru2Si: C in another hole 3.8 Å from a vacancy on the Ru site 4c (number 2)", "note": "A host atom has moved 0.76 Å from its site, so the method is less reliable for it.", "r²SCAN": 68.8, "PBEsol": 67.1, "RPBE": 68.3, "LAK": 71.3}, {"member": "Sc2Al: C at a vacancy of Al, near Al on the Sc site 2a"}, {"member": "Sc2Al: C at a vacancy of Al, near Al on the Sc site 2d"}, {"member": "ScSi: C in a hole 3.0 Å from a vacancy on the Sc site", "note": "In r²SCAN it lies 0.4 eV above two separate defects, C between the sites and a vacancy on the Sc site, so it's probably only metastable against parting into those.", "r²SCAN": 68.7, "PBEsol": 63.8, "RPBE": 67.2, "LAK": 67.2}, {"member": "YAl: C at a vacancy of Al, near Al on the Y site"}, {"member": "Zr4Al3: C at a vacancy of Al, near Al on the Zr site 2d", "r²SCAN": 37.9, "PBEsol": 35.4, "RPBE": 38.0, "LAK": 41.6}, {"member": "Zr4Al3: C in a hole 2.8 Å from a vacancy on the Al site", "r²SCAN": 54.6, "PBEsol": 46.7, "RPBE": 54.1, "LAK": 65.5}, {"member": "ZrAl: C in a hole 2.2 Å from a vacancy on the Al site", "r²SCAN": 36.0, "PBEsol": 38.0, "RPBE": 36.9, "LAK": 35.1}, {"member": "ZrAl: C in a hole 3.8 Å from a vacancy on the Zr site", "r²SCAN": 50.9, "PBEsol": 50.0, "RPBE": 51.0, "LAK": 52.2}]}]}